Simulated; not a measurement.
{"formula": "Zr3NbCu2", "space_group": "P4/mmm", "property": "magnetic moments under pressure", "method": {"name": "r²SCAN, from cells of slightly less and more volume with the shape and atoms relaxed, at 0 K", "program": "dft", "known_error": "In our tests of r²SCAN on three strongly magnetic metals, the net moment's fall with pressure was within 12% of the measured one in two of them, but three times too small in YFe₂, and in 29 crystals whose d ln m/d ln V was 1 or more, another meta-GGA found no magnetic order in half, and typically differed by a factor of two in the rest."}, "notes": ["The remaining notes are on the crystal's structure and ground state.", "r²SCAN can give a metal moments that are too large, or that the real one lacks, and can choose the wrong order."], "caution": "Some of these results are doubtful; see the notes after them.", "structure": {"cell": {"a": 3.294, "c": 10.177}, "sites": [["Zr", "1a", 0, 0, 0], ["Zr", "2g", 0, 0, 0.3234], ["Nb", "1d", 0.5, 0.5, 0.5], ["Cu", "2h", 0.5, 0.5, 0.1662]], "relaxed_in": "r²SCAN", "starting_structure": "a calculated one from the Alexandria database"}, "values": {"log_moment_slope_with_log_volume": 0.85, "hydrostatic_bulk_modulus_GPa": 120}, "ground_state": {"method": "r²SCAN", "program": "dft", "energy_above_hull_meV_per_atom": 88, "magnetic_order": "antiferromagnetic", "kind_of_order_is_decided_in_this_method": false}, "notes_on_the_results": {"notes": ["With 2% less and more volume (steps of 0.02 in ln V), and the shape and atoms relaxed, in the same magnetic order, the pressure changes by +2.48 and −2.32 GPa, which is a bulk modulus of 120 GPa. Each 1% of volume changes a by 0.25% and c by 0.49%.", "The integral of the spin density's size, which is 0.18 μB per atom, changes by −1.71% when squeezed and by +1.70% when stretched, so d ln m/d ln V is 0.85.", "In this method a strain lowers the structure's energy, so it is mechanically unstable, and these results are for it with its symmetry kept.", "The remaining notes are on the crystal's structure and ground state.", "The magnetic order is undecided, since the lowest states are too close to rank with confidence."]}, "run_times": {"this_property": ["r²SCAN relaxation in a fixed cell, 7 runs (12 atoms, 484 k-points, spin-polarised): from 37 s to 65 s (both of those: 3 steps) on 16 vCPUs (Intel Xeon), summing to 6.5 min."]}}